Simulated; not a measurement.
{"formula": "K2CeHgS4", "space_group": "P2/m", "property": "relaxed structure and formation energy", "method": {"name": "r²SCAN+rVV10", "program": "dft", "known_error": "On compounds with a large volume per atom in our tests, it missed measured formation enthalpies by 0.06 eV per atom and volumes by 1.7% on average. Its competing phases and elements may have used any of our builds. Put on one zero, their energies agreed within 0.13 meV per atom in nine of ten, but about one magnetic run in fifty ended in another state."}, "notes": ["A learned potential took the relaxation's first steps, and DFT finished it. No distortion of lower symmetry was looked for, except any that an order of spins or orbitals brings, so the crystal may be unstable against one.", "The values with spin–orbit coupling rest on a further run, with no atom moved. All the others leave it out.", "The hull is built from a list of measured and predicted phases of these elements, in the same method. Most of those were relaxed by a learned potential and then loosely by DFT, which in a few left the potential's cell as it was.", "A label such as K1 counts that element's sites, in the structure's order.", "Our list of phases has no other structure of this formula, so none was compared.", "r²SCAN leaves the 4f electron of trivalent Ce at the Fermi level, which can make an insulator a metal. A partly filled 4f shell has several states in r²SCAN, and a calculation can end in one that is up to 0.1 eV per atom above the lowest.", "Without spin–orbit coupling, a narrow gap in r²SCAN+rVV10 of a compound of Sb, Te, Hg or Tl can be too wide as well as too narrow.", "With spin–orbit coupling a gap in r²SCAN+rVV10 is usually too narrow, so it needn't be nearer the real one than the gap without."], "caution": "Some of these results are doubtful; see the notes after them.", "values": {"formation_energy_eV_per_atom": -1.388, "energy_above_hull_meV_per_atom": 63, "cohesive_energy_eV_per_atom": 3.79, "band_gap_eV": 0.65, "gap_is_direct": true, "least_direct_gap_eV": 0.65, "density_g_per_cm3": 4.39, "volume_Å3_per_atom": 25.9, "magnetic_order": "none", "formation_energy_with_spin_orbit_eV_per_atom": -1.388, "band_gap_with_spin_orbit_eV": 0.51, "least_direct_gap_with_spin_orbit_eV": 0.56, "dimensions_of_bonding": 3, "is_polar": false, "nearest_neighbours_Å": {"Hg–S": 2.71, "Ce–S": 2.73, "K–S": 3.05}, "neighbours": {"K1": "6 S (2 at 3.05 and 4 at 3.19 Å) [KS₆ octahedron, angles 77 to 103°]", "K2": "6 S (4 at 3.14 and 2 at 3.33 Å) [KS₆ octahedron, angles 80 to 100°]", "Ce": "6 S (4 at 2.73 and 2 at 2.78 Å) [CeS₆ octahedron, angles 84 to 96°]", "Hg": "6 S (4 at 2.71 and 2 at 3.05 Å)", "S1": "2 Ce at 2.73 Å (96° apart), 1 Hg at 3.05 Å and 3 K (1 at 3.05 and 2 at 3.14 Å)", "S2": "2 Hg at 2.71 Å, 1 Ce at 2.78 Å and 3 K (2 at 3.19 and 1 at 3.33 Å)"}, "lowest_mixture_of_other_formulas": [{"formula": "K2Hg3S4", "space_group": "Pbcn", "share_of_atoms": 0.375, "formation_energy_eV_per_atom": -0.7, "structure_is_from": "the Materials Project"}, {"formula": "K2CeS3", "space_group": "C2/m", "share_of_atoms": 0.333, "formation_energy_eV_per_atom": -1.848, "structure_is_from": "Alexandria"}, {"formula": "KCeS2", "space_group": "R-3m", "share_of_atoms": 0.167, "formation_energy_eV_per_atom": -2.144, "structure_is_from": "the Materials Project"}, {"formula": "KCe2S6", "space_group": "Immm", "share_of_atoms": 0.125, "formation_energy_eV_per_atom": -1.72, "structure_is_by_analogy": true}], "energy_above_that_mixture_meV_per_atom": 63}, "structure": {"cell": {"a": 7.06, "b": 4.047, "c": 7.734, "beta": 110.35}, "sites": [["K", "1a", 0, 0, 0], ["K", "1e", 0.5, 0.5, 0], ["Ce", "1f", 0, 0.5, 0.5], ["Hg", "1g", 0.5, 0, 0.5], ["S", "2m", 0.2135, 0, 0.7179], ["S", "2n", 0.2661, 0.5, 0.307]], "relaxed_in": "r²SCAN+rVV10", "before_relaxation": {"source": "a calculated one from the Alexandria database", "space_group": "P2/m", "cell": {"a": 7.271, "b": 4.08, "c": 7.841, "beta": 111.09}, "sites": [["K", "1a", 0, 0, 0], ["K", "1e", 0.5, 0.5, 0], ["Ce", "1f", 0, 0.5, 0.5], ["Hg", "1g", 0.5, 0, 0.5], ["S", "2m", 0.2067, 0, 0.7183], ["S", "2n", 0.2646, 0.5, 0.3137]]}}, "notes_on_the_results": {"notes": ["With a gap as narrow as this crystal's, r²SCAN+rVV10 can put the wrong valley lowest, as it does in Ge.", "Through its 6 S, Ce shares edges with 2 Ce and 4 Hg. Through its 6 S, Hg shares edges with 4 Ce and 2 Hg. That count leaves out K.", "The formation energy is relative to bcc K, fcc Ce, solid Hg and orthorhombic S₈.", "No moments survive from a start with parallel spins.", "The band gap is direct, at the zone-boundary point k = (0.5, 0, 0). The conduction bands are as low at the zone-boundary point k = (0, 0, 0.5), to within 0.01 eV. Here k is in the reciprocal axes of the conventional cell.", "Its Ce comes out tetravalent, with no moment, which is doubtful in a compound without N, O, F or Cl: in our tests Ce was trivalent in all 30 such compounds that had a gap and a measured structure, though most of their formulas ask for that. So the real crystal, if it exists, may have moments on Ce, and then a narrower gap or none, whatever the method's usual error."]}, "run_times": {"relaxation_and_ground_state": ["The learned potential PET-MAD, first guess at the structure, which DFT may not use (8 atoms): 17 s on 4 vCPUs (Intel Xeon).", "r²SCAN+rVV10 single point, 3 runs (8 atoms): from 12 s (54 k-points) to 23 s (50 k-points, spin-polarised) on 4 vCPUs (Intel Xeon), summing to 55 s.", "r²SCAN+rVV10 single point (8 atoms, 256 k-points): 5 s on 16 vCPUs (AMD EPYC).", "r²SCAN+rVV10 relaxation (8 atoms, 96 k-points, 6 steps): 5 s on 16 vCPUs (AMD EPYC).", "r²SCAN+rVV10 single point with band energies (8 atoms, 120 k-points, bands at 186 k-points): 5 s on 16 vCPUs (AMD EPYC).", "r²SCAN+rVV10 single point with band energies (8 atoms, 120 k-points, bands at 20 k-points): 21 s on 4 vCPUs (Intel Xeon).", "r²SCAN+rVV10+SOC single point with band energies, 2 runs (8 atoms, 54 k-points): 5 s (bands at 13 k-points) and 10 s (with a search for the band edges over many further k-points) on 16 vCPUs.", "Together these used 14 vCPU-minutes."]}}